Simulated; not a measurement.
{"formula": "SrCa3Pt2", "space_group": "Pmc2_1", "property": "Bader charges", "method": {"name": "r²SCAN, with Bader's analysis of the density", "program": "our DFT code", "known_error": "In our tests on over 100 crystals, our DFT code's and VASP's mean charges of an element differed by 0.01 e in the median, and by about 0.3 e at most, in perchlorates, where our DFT code's match a calculation with all the electrons."}, "notes": ["Sites are numbered by element in the order of the structure's list, and are given only where an element's atoms differ by 0.05 e or more.", "A Bader charge is not an oxidation state: in a salt it's usually smaller, and in an alloy it also counts how the atoms share the space.", "Our own script averages the atoms' charges, and gives any maximum of the density on a bond between two like atoms of a non-metal or metalloid to those atoms.", "Electrons between the atoms, as in an electride, count as an atom's unless the density has a maximum there.", "The values leave out spin–orbit coupling."], "values": {"mean_charges_e": {"Sr": 1.23, "Ca": 1.26, "Pt": -2.5}, "charges_of_unlike_sites_e": {"Ca1": 1.24, "Ca2": 1.23, "Ca3": 1.3, "Pt1": -2.56, "Pt2": -2.45}, "mean_basin_volumes_Å3": {"Sr": 21.7, "Ca": 15.9, "Pt": 46.7}}, "structure": {"cell": {"a": 4.519, "b": 9.19, "c": 7.841}, "sites": [["Sr", "2a", 0, 0.0822, 0], ["Ca", "2a", 0, 0.3225, 0.3788], ["Ca", "2b", 0.5, 0.1894, 0.6686], ["Ca", "2b", 0.5, 0.4211, 0.0508], ["Pt", "2a", 0, 0.3751, 0.7586], ["Pt", "2b", 0.5, 0.1317, 0.2898]], "relaxed_in": "r²SCAN", "starting_structure": "a calculated one from the Alexandria database"}, "ground_state": {"method": "r²SCAN", "program": "our DFT code", "energy_above_hull_meV_per_atom": 11, "magnetic_order": "none"}, "run_times": {"this_property": ["Our DFT code, r²SCAN single point with Bader charges (12 atoms, 280 k-points): 22 s on 16 vCPUs (AMD EPYC)."]}}